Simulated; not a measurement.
{"property": "hyperfine couplings of a paramagnetic defect, as ESR and ENDOR would see them", "host": "3C-SiC", "formula": "SiC", "defect": "Mo on a site of Si", "symbol": "Mo_Si", "charge": 0, "spin_S": "1", "method": "Every coupling is calculated by DFT, and not measured, in the plane-wave PAW program VASP 6.6.1 (a patched build), with the tensors as in Szász, Hornos, Marsman and Gali (Phys. Rev. B 88, 075202). Each is under its method's name: the screened hybrid HSE06; DD-PBE0, an unscreened hybrid with a share of 1/ε∞ = 0.153 of exact exchange (with ε∞ from r²SCAN in our DFT code); the meta-GGA r²SCAN; or the GGA PBEsol. With less exact exchange a trapped carrier tends to spread further. The cell has 216 sites, on r²SCAN's lattice from our DFT code, with the Γ point alone, a cutoff of 400 eV and the PAW files C, Mo_sv_GW and Si_GW. The starting structure and the spin came from an earlier search over sites, shapes and spins, in r²SCAN and HSE06 in our DFT code. HSE06 relaxed it at that spin, aiming at forces under 0.05 eV/Å. Each method was then made self-consistent at that one structure and spin, from HSE06's orbitals. The contact term includes VASP's perturbative term for the core's polarisation at C and Mo, which VASP finds with a GGA's potential in every method. It leaves out the frozen core's polarisation at Si. No zero-field splitting is given, since this method can't give one for spins on heavier atoms or on separate anions. The calculation is scalar-relativistic, with no spin–orbit coupling, and so has no g shift and no orbital term. It has no vibrations either. Nuclear spins, moments and abundances are from EasySpin's table, after Stone (IAEA INDC(NDS)-0658 and 0650).", "lab_check": "For transition-metal guests' own nuclei, the method missed its check against 28 measured couplings: HSE06's median error in a coupling's size was 39%, with 8 within 30%. DD-PBE0's was 39%, r²SCAN's 51% and PBEsol's 48%. Even the 16 d³ and d⁵ ions of V to Fe, which have little orbital moment, were all too small in size in HSE06, by 30 to 57%. The 5 d⁷ and d⁸ ions of Co, Ni and Cu, whose orbital term is left out, were all too large, by 15 to 216%. For nuclei other than transition-metal guests' own, the method passed its check against 73 measured couplings of 45 centres: HSE06's median error in a coupling's size was 7%, with 65 within 30%. DD-PBE0's was 7%, r²SCAN's 10% and PBEsol's 19%. HSE06's median error in 16 measured quadrupole couplings' sizes was 8%, and 58 of 71 centres had the point group of their source's model. Signs weren't checked, and many of the measured values were read from abstracts or from others' tables. Another 8 measured centres have no finished calculation.", "known_error": "In tests in HSE06 on a few centres, the largest coupling of the atom with the most spin changed by up to 7% in a cell twice as large (5 centres, in SiC, AlN, Si₃N₄ and HfO₂), by up to 3% with a higher cutoff and finer grids (9 centres), and by under 1% when relaxed further (10). In the first two of those tests, weaker couplings changed by up to 11% and 6%. All of those were at the Γ point. For five more centres in smaller cells of InGaZnO₄, In₂O₃ and ZnO, three of them at a mean-value point, the higher cutoff and finer grids changed none by over 4%. In narrower gaps the spin reaches further, and the errors are larger: for Se⁺ in Si, in PBEsol, 512 sites on a mesh changed the nearest Si's coupling by about 20%, and a weaker one by over a factor of two. Each PAW file was tested on a few small radicals or free ions, against all-electron X2C in PySCF in the same functional, with the coupling's operator by our own code. Each isotope below has VASP's error in a for the worst test with s-like spin, and for the worst with pure p or d spin, whose a comes from polarisation alone, where there was such a test. Those errors are percentages of the all-electron HSE06 value, and a positive one lies on the side away from zero. With p or d spin, much of r²SCAN's and PBEsol's difference from HSE06 in a is this error in the core's treatment, so b and the atoms' spins compare the functionals more fairly. The field gradients weren't tested in that way. Quadrupole couplings of B, Zn, Ga, Ge and In may be somewhat off. Searching 47 defects again, with three times the random moves, found a state that was over 0.1 eV lower at 5 of their 154 stable charges (3%), all in oxides.", "definitions": "Couplings are for H = S·A·I, with the state's whole spin S, and include the sign of the isotope's magnetic moment. The isotropic part a is the contact term. The axial part b is half of the dipolar principal value of largest size, so an axial tensor has a + 2b along its axis and a − b across it. At g = 2, 28.0 MHz splits a line by 1 mT. Vzz is the electric field gradient's principal value of largest size, and η is |Vxx − Vyy|/|Vzz|. In the methods other than HSE06, b and Vzz are from the principal values whose axes lie nearest to HSE06's. An atom's spin is the net spin, in electrons, of all the space that is nearer to it than to any other atom, so a vacancy's is shared among its neighbours. The parts by angular momentum are those within its PAW sphere, which misses much of a diffuse orbital and can take in some of a neighbour's. Places are in Å from the defect's middle. They and the axes are in the Cartesian frame of the primitive cell below. A small v is a vacancy.", "notes": ["Spin lies in the d shell of Mo. Except in high-spin d⁵ and octahedral d³, the missing orbital term can change its couplings by up to a factor of three, or even their sign.", "No mesh was run in this host to show the one k-point's error. In most centres in 4H-SiC a mesh moves some shell's coupling by over a tenth in PBEsol, so some here are probably as rough."], "structure_in_HSE06": {"in_words": "One Mo lies on a 4-fold site of Si, with 4 C at 2.03 Å.", "atoms_as_element_x_y_z_spin": ["Mo 0.00 0.00 0.00 1.57", "C 1.17 1.17 1.17 0.03", "C -1.17 1.17 -1.17 0.03", "C 1.17 -1.17 -1.17 0.03", "C -1.17 -1.17 1.17 0.03"]}, "spin_on_all_atoms_by_element": {"HSE06": {"C": 0.18, "Mo": 1.57, "Si": 0.25}, "DD-PBE0": {"C": 0.21, "Mo": 1.53, "Si": 0.26}, "r²SCAN": {"C": 0.21, "Mo": 1.52, "Si": 0.27}, "PBEsol": {"C": 0.28, "Mo": 1.38, "Si": 0.34}}, "isotopes": {"⁹⁵Mo": {"I": "5/2", "γ/2π_MHz/T": -2.788, "Q_barn": -0.022, "natural_abundance_percent": 15.92, "tests_on_radicals": {"with pure d spin": {"all_electron_a_in_HSE06_MHz": 182, "VASP's_error_percent": {"HSE06": -7, "r²SCAN": -14, "PBEsol": -7}}}}, "²⁹Si": {"I": "1/2", "γ/2π_MHz/T": -8.465, "natural_abundance_percent": 4.6832, "tests_on_radicals": {"with s-like spin": {"all_electron_a_in_HSE06_MHz": -416, "VASP's_error_percent": {"HSE06": 1, "r²SCAN": -5, "PBEsol": 2}}, "with pure p spin": {"all_electron_a_in_HSE06_MHz": -145, "VASP's_error_percent": {"HSE06": 3, "r²SCAN": -15, "PBEsol": 8}}, "VASP's_error_in_b_in_HSE06_percent": -1}}, "¹³C": {"I": "1/2", "γ/2π_MHz/T": 10.708, "natural_abundance_percent": 1.07, "tests_on_radicals": {"with s-like spin": {"all_electron_a_in_HSE06_MHz": 288, "VASP's_error_percent": {"HSE06": 1, "r²SCAN": 9, "PBEsol": 5}}, "with pure p spin": {"all_electron_a_in_HSE06_MHz": 83.2, "VASP's_error_percent": {"HSE06": 5, "r²SCAN": 40, "PBEsol": 19}}, "VASP's_error_in_b_in_HSE06_percent": 3}}}, "about_the_shells": "No symmetry was imposed on the runs. The approximate point group has those of the crystal's operations that keep the nearby atoms within 0.07 Å (0.2 Å in a flexible network, if its bonds match), and the main spins and their couplings within 15%, in HSE06 or on a mesh if one was run. Spins and tensors are averaged over it, since the supercell and its k-point often have less symmetry than the defect. Where they split like nuclei by more than that, the group found is too low. A shell is the nuclei of one element that lie about as far from the defect's middle and whose principal values match within about 5% of the largest, by symmetry or by chance. Its values are their mean, and its place, neighbours and axis are those of one of them. Only the defect's own atoms, those with the most spin and the most strongly coupled are given, and none that lies nearly as close to the defect's image in the next cell. The values are for one frozen structure, whose spin can be gathered on fewer atoms than ESR finds. A real centre that hops or tunnels between like distortions shows their average, and one on another of the host's sites may differ.", "approximate_point_group": "Td", "shells": [{"nucleus": "⁹⁵Mo", "count": 1, "role": "the defect's own and the one with the most spin in HSE06", "place_Å": "0.00 0.00 0.00", "neighbours": "4 C at 2.03 Å", "spin_on_each_atom": {"HSE06": 1.574, "DD-PBE0": 1.531, "r²SCAN": 1.519, "PBEsol": 1.378}, "spin_in_its_sphere_in_HSE06": {"s": 0.009, "p": -0.007, "d": 1.369}, "isotropic_a_MHz": {"DD-PBE0": 52.5, "r²SCAN": 49.8}, "core's_part_of_a_in_HSE06_MHz": 15.0, "axial_b_MHz": {"HSE06": 0.0, "DD-PBE0": 0.0, "r²SCAN": 0.0, "PBEsol": 0.0}, "quadrupole_coupling_eQVzz/h_MHz": {"HSE06": 0.0, "DD-PBE0": 0.0, "r²SCAN": 0.0, "PBEsol": 0.0}}, {"nucleus": "²⁹Si", "count": 12, "place_Å": "2.20 0.00 -2.20", "from_the_nearest_atom_with_the_most_spin_Å": 3.12, "neighbours": "4 C at 1.87 to 1.89 Å", "spin_on_each_atom": {"HSE06": 0.018, "DD-PBE0": 0.019, "r²SCAN": 0.02, "PBEsol": 0.021}, "spin_in_its_sphere_in_HSE06": {"s": 0.005, "p": 0.008, "d": 0.001}, "isotropic_a_MHz": {"DD-PBE0": -24.8, "r²SCAN": -26.4}, "axial_b_MHz": {"HSE06": -1.45, "DD-PBE0": -1.46, "r²SCAN": -1.47, "PBEsol": -1.4}, "principal_values_in_HSE06_MHz": [-27.0, -22.7, -22.7], "axis_of_b_in_HSE06": "-0.58 -0.56 0.58"}, {"nucleus": "¹³C", "count": 4, "place_Å": "1.17 1.17 1.17", "from_the_nearest_atom_with_the_most_spin_Å": 2.03, "neighbours": "3 Si at 1.87 Å and 1 Mo at 2.03 Å", "spin_on_each_atom": {"HSE06": 0.032, "DD-PBE0": 0.036, "r²SCAN": 0.037, "PBEsol": 0.047}, "spin_in_its_sphere_in_HSE06": {"s": -0.004, "p": -0.015}, "isotropic_a_MHz": {"DD-PBE0": -12.7, "r²SCAN": -9.86}, "core's_part_of_a_in_HSE06_MHz": 1.29, "axial_b_MHz": {"HSE06": -0.38, "DD-PBE0": -0.31, "r²SCAN": -0.26}, "principal_values_in_HSE06_MHz": [-14.4, -13.2, -13.2], "axis_of_b_in_HSE06": "0.58 0.58 0.58"}, {"nucleus": "¹³C", "count": 12, "place_Å": "3.29 -1.09 -3.29", "from_the_nearest_atom_with_the_most_spin_Å": 4.78, "neighbours": "4 Si at 1.88 to 1.89 Å", "spin_on_each_atom": {"HSE06": 0.003, "DD-PBE0": 0.003, "r²SCAN": 0.004, "PBEsol": 0.004}, "spin_in_its_sphere_in_HSE06": {"s": 0.001, "p": 0.001}, "isotropic_a_MHz": {"DD-PBE0": 2.09, "r²SCAN": 2.35}, "core's_part_of_a_in_HSE06_MHz": -0.04, "axial_b_MHz": {"HSE06": 0.24, "DD-PBE0": 0.26, "r²SCAN": 0.27, "PBEsol": 0.27}, "principal_values_in_HSE06_MHz": [2.34, 1.63, 1.58], "axis_of_b_in_HSE06": "-0.70 0.14 0.70"}, {"nucleus": "²⁹Si", "count": 6, "place_Å": "4.36 0.00 0.00", "from_the_nearest_atom_with_the_most_spin_Å": 4.36, "neighbours": "4 C at 1.89 Å", "spin_on_each_atom": {"HSE06": 0.0, "DD-PBE0": 0.001, "r²SCAN": 0.0, "PBEsol": 0.001}, "isotropic_a_MHz": {"r²SCAN": -1.07}, "axial_b_MHz": {"DD-PBE0": -0.18, "r²SCAN": -0.18, "PBEsol": -0.17}, "principal_values_in_HSE06_MHz": [-1.21, -0.65, -0.65], "axis_of_b_in_HSE06": "1.00 0.00 0.00"}, {"nucleus": "²⁹Si", "count": 12, "place_Å": "0.00 4.37 4.37", "from_the_nearest_atom_with_the_most_spin_Å": 6.17, "neighbours": "4 C at 1.88 to 1.89 Å", "spin_on_each_atom": {"HSE06": 0.001, "DD-PBE0": 0.001, "r²SCAN": 0.001, "PBEsol": 0.002}, "isotropic_a_MHz": {"DD-PBE0": -1.02, "r²SCAN": -1.12}, "axial_b_MHz": {"HSE06": -0.07, "DD-PBE0": -0.07, "r²SCAN": -0.08, "PBEsol": -0.09}, "principal_values_in_HSE06_MHz": [-1.05, -0.86, -0.85], "axis_of_b_in_HSE06": "-0.57 0.58 0.58"}, {"nucleus": "²⁹Si", "count": 12, "place_Å": "4.36 -2.18 -2.18", "from_the_nearest_atom_with_the_most_spin_Å": 5.34, "neighbours": "4 C at 1.88 to 1.89 Å", "spin_on_each_atom": {"HSE06": 0.001, "DD-PBE0": 0.001, "r²SCAN": 0.001, "PBEsol": 0.002}, "isotropic_a_MHz": {"HSE06": -0.8, "DD-PBE0": -0.91, "r²SCAN": -0.99}, "axial_b_MHz": {"HSE06": -0.09, "DD-PBE0": -0.09, "r²SCAN": -0.09, "PBEsol": -0.09}, "principal_values_in_HSE06_MHz": [-0.99, -0.71, -0.7], "axis_of_b_in_HSE06": "0.89 -0.33 -0.33"}, {"nucleus": "¹³C", "count": 12, "place_Å": "-1.09 -3.27 -1.09", "from_the_nearest_atom_with_the_most_spin_Å": 3.62, "neighbours": "4 Si at 1.89 Å", "spin_on_each_atom": {"HSE06": 0.001, "DD-PBE0": 0.001, "r²SCAN": 0.001, "PBEsol": 0.002}, "isotropic_a_MHz": {"DD-PBE0": -0.15, "r²SCAN": -0.26, "PBEsol": 0.05}, "core's_part_of_a_in_HSE06_MHz": 0.02, "axial_b_MHz": {"HSE06": 0.38, "DD-PBE0": 0.38, "r²SCAN": 0.37, "PBEsol": 0.36}, "principal_values_in_HSE06_MHz": [-0.59, 0.57, -0.55], "axis_of_b_in_HSE06": "0.33 0.89 0.33"}], "agreement_between_methods": {"about": "Each is against HSE06. The overlap is 1 − Σ|s − s′|/Σ(|s| + |s′|) over all atoms, and is 1 where their spins are the same. The counts and the mean are over the shells above that have a principal value of 5 MHz or more in HSE06, and the mean is of the changes' sizes, in the principal value whose axis lies nearest to that of HSE06's largest.", "DD-PBE0": {"overlap_of_the_atoms'_spins": 0.98, "shells_with_the_same_sign_of_a": "3 of 3", "same_strongest_shell": true, "mean_change_in_the_largest_principal_value_percent": 5}, "r²SCAN": {"overlap_of_the_atoms'_spins": 0.97, "shells_with_the_same_sign_of_a": "3 of 3", "same_strongest_shell": true, "mean_change_in_the_largest_principal_value_percent": 15}, "PBEsol": {"overlap_of_the_atoms'_spins": 0.9, "shells_with_the_same_sign_of_a": "3 of 3", "same_strongest_shell": true, "mean_change_in_the_largest_principal_value_percent": 22}}, "host_crystal": {"space_group": "F-43m", "primitive_cell_Å": ["2.1783 -2.1783 0.0000", "-2.1783 0.0000 -2.1783", "2.1783 2.1783 0.0000"], "supercell_matrix": [[-3, 0, 3], [-3, 0, -3], [-3, -6, -3]], "nearest_image_Å": 13.1}, "run_times": ["a rough start in PBEsol or PBEsol+U, an HSE06 relaxation, and the couplings in HSE06 and then in the three other methods, in VASP (216 atoms): 8,993 s on 16 vCPUs (AMD EPYC)."]}